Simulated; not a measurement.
{"formula": "NbNiRuPt", "space_group": "Pmmm", "property": "Bader charges", "method": {"name": "r²SCAN, with Bader's analysis of the density", "program": "our DFT code", "known_error": "In our tests on over 100 crystals, our DFT code's and VASP's mean charges of an element differed by 0.01 e in the median, and by about 0.3 e at most, in perchlorates, where our DFT code's match a calculation with all the electrons."}, "notes": ["A Bader charge is not an oxidation state: in a salt it's usually smaller, and in an alloy it also counts how the atoms share the space.", "Our own script averages the atoms' charges, and gives any maximum of the density on a bond between two like atoms of a non-metal or metalloid to those atoms.", "Electrons between the atoms, as in an electride, count as an atom's unless the density has a maximum there.", "The values leave out spin–orbit coupling.", "The remaining notes are on the crystal's structure and ground state.", "r²SCAN can give a metal moments that are too large, or that the real one lacks, and can choose the wrong order."], "values": {"mean_charges_e": {"Nb": 1.47, "Ni": -0.06, "Ru": -0.38, "Pt": -1.03}, "mean_basin_volumes_Å3": {"Nb": 11.9, "Ni": 11.3, "Ru": 15.3, "Pt": 17.9}}, "structure": {"cell": {"a": 3.716, "b": 3.769, "c": 4.028}, "sites": [["Nb", "1a", 0, 0, 0], ["Ni", "1g", 0, 0.5, 0.5], ["Ru", "1f", 0.5, 0.5, 0], ["Pt", "1d", 0.5, 0, 0.5]], "relaxed_in": "r²SCAN", "starting_structure": "a calculated one from the Alexandria database"}, "ground_state": {"method": "r²SCAN", "program": "our DFT code", "energy_above_hull_meV_per_atom": 17, "magnetic_order": "ferromagnetic"}, "run_times": {"this_property": ["Our DFT code, r²SCAN single point with Bader charges (4 atoms, 4,050 k-points, spin-polarised): 44 s on 16 vCPUs (AMD EPYC)."]}}